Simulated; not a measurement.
{"series": "RuCl4* + Al* → RuCl3* + AlCl* on Ru(0001)", "what_changes": "the layer that covers the face", "about": "These values are gathered from the members' own records, and the series may have further members that aren't given here. A pair of members is compared in the methods that have both. The methods disagree on it if two put it in opposite orders, each by more than any stated margin, and it's otherwise too close to tell if one is within that margin. Signs are counted likewise. A percentage is null where the mean size is within the margin. Agreement between methods doesn't show that they're right.", "quantities": [{"quantity": "the top above the reactants, in eV", "methods_and_checks": ["Plane-wave PAW DFT. rev-vdW-DF2 made the structures and vibrations, from starts that learned potentials proposed, and r²SCAN+rVV10, optB88-vdW and RPBE are single points on those structures. optB88-vdW is close kin to rev-vdW-DF2, so their agreement shows little. RPBE has no dispersion, so it binds large fragments too weakly, to the slab and to each other. A star marks what is adsorbed. Energies are electronic, with no zero-point energy unless they say so. PET-MAD ran with D3 dispersion. A covered cell keeps its whole layer, and no barrier to getting through that is counted. Against 15 barriers of small molecules on Ru, Rh, Ir and NiAl, derived from measurements (three are those of functionals that match molecular beams, one of them RPBE), the mean absolute error was 0.41 eV (46% of the mean size) in rev-vdW-DF2, 0.50 (55%) in r²SCAN+rVV10, 0.35 (39%) in optB88-vdW and 0.16 (18%) in RPBE. On average rev-vdW-DF2 put the 7 from the gas 0.56 eV (77%) too low, the 5 splittings on the surface 0.29 eV (31%) too low and the 3 recombinations 0.28 eV (22%) too high. In rev-vdW-DF2, 29 differences between them of over 0.2 eV (0.87 on average) were 58% off, and 86% had the right sign. So rev-vdW-DF2 missed our pass mark (0.2 eV and 25%, with differences under 50% off and 85% right in sign). RPBE met it. Trends between faces are barely tested. No measured case had a halogen, a precursor or a large ligand, or was on Mo or a silicide. That check is of clean faces. Among spectators only two values were checked, water's binding among O on Ru and CO's barrier to burning among O on Rh (with 0.44 of a layer, against the measured 0.5), and the mean absolute error was 0.18 eV (20% of the mean size) in rev-vdW-DF2, 0.33 (37%) in r²SCAN+rVV10, 0.18 (21%) in optB88-vdW and 0.27 (30%) in RPBE. These are too few for a pass."], "members": [{"member": "none", "rev-vdW-DF2": 0.32, "r²SCAN+rVV10": 0.39, "optB88-vdW": 0.28, "RPBE": 0.36}, {"member": "Al*, 14 in the cell, or 13.8 a nm²", "note": "Its own record lists doubts.", "rev-vdW-DF2": 0.84, "r²SCAN+rVV10": 1.03, "optB88-vdW": 0.89, "RPBE": 0.95}], "agreement": {"margin": 0.05, "all methods but RPBE": {"on_each_member's_sign": {"agree": 2, "disagree": 0}, "on_each_pair's_order": {"agree": 1, "disagree": 0}}, "all methods": {"on_each_member's_sign": {"agree": 2, "disagree": 0}, "on_each_pair's_order": {"agree": 1, "disagree": 0}}, "r²SCAN+rVV10 against rev-vdW-DF2": {"on_each_member's_sign": {"agree": 2, "disagree": 0}, "on_each_pair's_order": {"agree": 1, "disagree": 0}, "mean_difference": 0.13, "mean_absolute_difference_as_percent_of_the_mean_size": 22.4, "mean_absolute_difference_in_changes_between_members_as_percent_of_their_mean_size": 23.1}, "optB88-vdW against rev-vdW-DF2": {"on_each_member's_sign": {"agree": 2, "disagree": 0}, "on_each_pair's_order": {"agree": 1, "disagree": 0}, "mean_difference": 0.005, "mean_absolute_difference_as_percent_of_the_mean_size": 7.8, "mean_absolute_difference_in_changes_between_members_as_percent_of_their_mean_size": 17.3}, "RPBE against rev-vdW-DF2": {"on_each_member's_sign": {"agree": 2, "disagree": 0}, "on_each_pair's_order": {"agree": 1, "disagree": 0}, "mean_difference": 0.075, "mean_absolute_difference_as_percent_of_the_mean_size": 12.9, "mean_absolute_difference_in_changes_between_members_as_percent_of_their_mean_size": 13.5}}}]}